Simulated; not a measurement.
{"formula": "V8Ga4CN3", "space_group": "P-3m1", "property": "magnetic moments under pressure", "method": {"name": "r²SCAN, from cells of slightly less and more volume with the shape and atoms relaxed, at 0 K", "program": "dft", "known_error": "In our tests of r²SCAN on three strongly magnetic metals, the net moment's fall with pressure was within 12% of the measured one in two of them, but three times too small in YFe₂, and in 29 crystals whose d ln m/d ln V was 1 or more, another meta-GGA found no magnetic order in half, and typically differed by a factor of two in the rest."}, "caution": "Some of these results are doubtful; see the notes after them.", "structure": {"cell": {"a": 2.891, "c": 25.72}, "sites": [["V", "2d", "1/3", "2/3", 0.0432], ["V", "2d", "1/3", "2/3", 0.2064], ["V", "2d", "1/3", "2/3", 0.5437], ["V", "2d", "1/3", "2/3", 0.708], ["Ga", "2d", "1/3", "2/3", 0.3741], ["Ga", "2d", "1/3", "2/3", 0.8751], ["C", "1a", 0, 0, 0], ["N", "1b", 0, 0, 0.5], ["N", "2c", 0, 0, 0.249]], "relaxed_in": "r²SCAN", "starting_structure": "a calculated one, made by putting other elements into a structure from the Materials Project or the Crystallography Open Database and relaxing it with the learned potential PET-OMat"}, "values": {"log_moment_slope_with_log_volume": null, "hydrostatic_bulk_modulus_GPa": 146}, "ground_state": {"method": "r²SCAN", "program": "dft", "energy_above_hull_meV_per_atom": 8, "magnetic_order": "antiferromagnetic"}, "notes_on_the_results": {"notes": ["With 2% less and more volume (steps of 0.02 in ln V), and the shape and atoms relaxed, in the same magnetic order, the pressure changes by +3.36 and −2.48 GPa, which is a bulk modulus of 146 GPa. Each 1% of volume changes a by 0.25% and c by 0.50%.", "The integral of the spin density's size, which is 0.28 μB per atom, changes by −38.54% when squeezed and by +65.18% when stretched. Those make no single slope, as where the spin state changes. The squeezed side alone gives a d ln m/d ln V of 19.27 and the stretched side 32.59, and neither counts as a result.", "The remaining notes are on the crystal's structure and ground state.", "DFT often gives a metal weak moments that the real one lacks, so this one's may not be real.", "In its magnetic order, a distortion shifts atoms by up to 0.01 Å, which is averaged out in the structure that is given."]}, "run_times": {"this_property": ["r²SCAN relaxation in a fixed cell, 11 runs (32 atoms, 240 k-points, spin-polarised): from 2.8 min (4 steps) to 6.7 min (5 steps) on 16 vCPUs (AMD EPYC), summing to 46 min."]}}